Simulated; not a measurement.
{"formula": "LiCrHfS4", "space_group": "Imma", "property": "magnetic ground state among collinear orders", "method": {"name": "r²SCAN", "program": "dft", "known_error": "On insulators without a U in our tests, it told rightly whether a magnet has a net moment or is an antiferromagnet in 124 of 135, missed measured ordered moments by 0.4 μB on average, and gave an order to 9 of 22 that really have none. Its competing phases and elements may have used any of our builds. Put on one zero, their energies agreed within 0.13 meV per atom in nine of ten, but about one magnetic run in fifty ended in another state."}, "notes": ["The moments are spins alone, and a site's is that within a sphere whose radius is about 0.4 of its atom's shortest bond.", "A label such as S1 counts that element's sites, in the structure's order.", "The values with spin–orbit coupling rest on a further run, with no atom moved and the spins started along c. All the others leave it out."], "caution": "Some of these results are doubtful; see the notes after them.", "structure": {"cell": {"a": 7.257, "b": 7.384, "c": 10.22}, "sites": [["Li", "4e", 0, 0.25, 0.633], ["Cr", "4c", 0.25, 0.25, 0.25], ["Hf", "4a", 0, 0, 0], ["S", "8h", 0, 0.0285, 0.2472], ["S", "8i", 0.241, 0.25, 0.01]], "relaxed_in": "r²SCAN", "starting_structure": "a calculated one from the Alexandria database"}, "values": {"magnetic_order": "antiferromagnetic", "kind_of_order_is_decided_in_this_method": true, "net_moment_μB_per_formula_unit": 0.0, "site_moments_μB": {"Cr": [2.78, -2.78], "S1": [0.04, -0.04]}, "with_spin_orbit": {"sizes_of_spin_moments_μB": {"Cr": 2.78}}, "without_it_on_the_same_k_points": {"sizes_of_spin_moments_μB": {"Cr": 2.78}}, "list_of_orders": [{"order": "the ground state's order (spins opposed in none of the Cr–Cr pairs at 3.63 Å, all at 6.30 Å and none at 7.38 Å)", "energy_meV_per_magnetic_atom": -8.7}, {"order": "spins opposed in none of the Cr–Cr pairs at 3.63 Å, half at 6.30 Å and all at 7.38 Å", "energy_meV_per_magnetic_atom": -4.5}, {"order": "parallel spins", "energy_meV_per_magnetic_atom": 0}, {"order": "spins opposed in half of the Cr–Cr pairs at 3.63 Å, half at 6.30 Å and all at 7.38 Å", "energy_meV_per_magnetic_atom": 2.7}, {"order": "spins opposed in all of the Cr–Cr pairs at 3.63 Å, none at 6.30 Å and none at 7.38 Å", "energy_meV_per_magnetic_atom": 11.6}]}, "ground_state": {"method": "r²SCAN", "program": "dft", "energy_above_hull_meV_per_atom": 3}, "notes_on_the_results": {"notes": ["By their coarse meshes of k-points, the list's energies can be several meV off.", "Spins are parallel out to 3.63 Å, and opposed in all of the Cr–Cr pairs at 6.30 Å and in none at 7.26 Å. The spins form alternating (001) layers, 5.1 Å apart.", "This is the lowest state found from nine collinear starts. The list's distances and energies, per Cr, are from rougher runs with fewer k-points, on the structure relaxed from parallel spins. With the full k-points, and relaxed only where that promised a gain, this state lies 8.7 meV per Cr below parallel spins. Relaxing this order promised next to no gain, so its structure is the one to which the parallel start relaxed. The list leaves out further states, from +5.9 up.", "Without a U, the gap in r²SCAN of a compound with moments on an open d shell can be several times too narrow."]}}